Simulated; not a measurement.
{"title": "SiH₃* → SiH₂* + H*, at two neighbouring top atoms (C–SiH₃ and bare C) on otherwise H-covered 4H-SiC(000-1)", "sort": "decomposition of an adsorbed fragment", "process": "epitaxy on 4H-SiC from the vapour, or its doping, pretreatment or contamination", "equation": "SiH₃* → SiH₂* + H*", "surface": "H-covered 4H-SiC(000-1): the face that ends in C. Each dangling bond bears H, except at the reacting site. The site is two neighbouring top atoms (C and C), of which the first bears SiH₃ and the second nothing. What it costs to uncover a site isn't counted. In the equation, * marks a group on the surface.", "series": [{"series": "decomposition of an adsorbed fragment, as the reaction changes (crystal: 4H-SiC; face: (000-1); cover of the other sites: H; site: two neighbouring top atoms; other atom's group: nothing)", "what_changes": "the reaction", "here": "SiH₃* → SiH₂* + H*, at two neighbouring top atoms (C–SiH₃ and bare C)"}, {"series": "decomposition of an adsorbed fragment, as the face changes (reaction: SiH₃* → SiH₂* + H*; crystal: 4H-SiC; cover of the other sites: H; other atom's group: nothing)", "what_changes": "the face", "here": "(000-1), at two neighbouring top atoms (C–SiH₃ and bare C)"}], "method": {"slab": "The slab has 8 atomic layers, and was built at the bulk's r²SCAN+rVV10 lattice constants. Its lowest two layers are held, as is the underside's ending of H. The top's reconstruction and cover were chosen, and weren't tested against others. For this record DFT relaxed all but the 36 held atoms of the slab's 122 (Si₄₉C₄₈H₂₅), in a periodic cell of 10.65 by 10.65 Å at 120° (0.98 nm²) that is 25 Å high.", "dft": "Plane-wave PAW DFT in our DFT code, with a cutoff of 510 eV (around which the plane waves fade out), a 2×2 mesh of k-points shifted from Γ by 0.5 and 0.5 of a step, Gaussian smearing of 0.02 eV and a dipole correction. Structures were converged on r²SCAN+rVV10's own forces, to 0.03 eV/Å unless a doubt says otherwise, by our optimiser, in which a learned potential only chooses the next point. Each energy is then a single point with a search for lower electronic states, magnetic ones included. The values in HSE06-D3(BJ), rev-vdW-DF2, RPBE and ωB97M-V are such single points on r²SCAN+rVV10's structures, and not those methods' own minima or saddles. RPBE has no dispersion term, so can put a state that dispersion binds, as it does a large adsorbed molecule, far too high.", "search": "Paths were searched with the potential PET-MAD (PET-MAD-S 1.6, learned from r²SCAN without spin), with D3(BJ) added. From 1 choice of reacting atoms it relaxed 95 poses with the bonds half made, tried to climb from 1 of them to saddles, and drove the bonds from 10 other starts, and found 11 paths, repeats included. One of the lowest paths was then tried in DFT. Each saddle has a negative curvature in DFT, and was followed down on both sides. A lower path, or another reaction altogether, may exist.", "clusters": "A value “on a cluster” is the slab's in ωB97M-V, plus the named method's less ωB97M-V's on C4H17Si4, which is cut from each structure around the reacting atoms, with H on its 13 cut bonds. A gas is its own cluster. Those runs are our DFT code's, all-electron and scalar-relativistic, with the functionals in x2c-TZVPPall with added diffuse functions, and with no counterpoise correction. CCSD(T) is on restricted Hartree–Fock orbitals, with a frozen core and frozen natural orbitals, in x2c-TZVPPall, and MP2 adds the step to x2c-QZVPPall with diffuse functions, without extrapolating. Whatever the cluster leaves out, such as most of a molecule's binding by dispersion, stays the hybrid's. As a test of the cut, the change from r²SCAN+rVV10 to ωB97M-V in the barrier differs by 0.01 eV between cluster and slab, or 1% of that value.", "zero_point_terms": "They are harmonic, from the vibrations of 9 atoms at and around the reacting bonds, with all the others held. Each is for r²SCAN+rVV10's own states, and needn't suit a method whose value is between others.", "warnings": "The optimiser's points go through the program's interface for dynamics, which can warn of a trajectory's energy whenever the search jumps to an unrelated structure. A real change of electronic state at a given structure shows against its single point, and is then listed as a doubt."}, "known_errors": ["This sort of step missed our check against measurements. Against a barrier that we estimated from the measured lifetime of SiH₃ on Si(001) and an assumed prefactor, with zero-point terms added and the lowest of our mechanisms, r²SCAN+rVV10 was 0.34 eV too low (36% of its size). On the same structures the error was 0.34 eV (37%) in HSE06-D3(BJ), 0.53 eV (56%) in rev-vdW-DF2, 0.40 eV (43%) in RPBE.", "In 94 random steps of this kind, a second search with two to four times the tries found a path more than 0.1 eV lower, or one with no barrier, in 6, where barriers averaged 1.0 eV. Six slower ones hadn't ended, and neither search can find a mechanism that wasn't among its routes.", "On our structures, mostly of non-metals, VASP's single points repeated 133 of r²SCAN+rVV10's barriers to 0.008 eV on average (1% of their mean size), and 159 reaction energies to 0.012 eV (1%). A finer k-mesh moved such values by under 0.01 eV on average (under 1%), and by 0.17 eV at most.", "Energies are electronic ones, extrapolated to no smearing, with no zero-point, thermal or entropy terms and no spin–orbit coupling. They hold for this slab and coverage, and the slab's size wasn't varied for this case."], "reacting_bonds": {"site_and_mechanism": "the group's H moves to a surface C atom that is two bonds from its site", "bonds_to_form": ["H122–C1"], "bonds_to_break": ["Si119–H122"]}, "outcome": "One saddle was found on the path.", "values": [{"quantity": "barrier", "definition": "The energy of the saddle less that of the surface before the step.", "eV": {"r²SCAN+rVV10": 0.7, "CCSD(T) on a cluster": 0.81, "HSE06-D3(BJ)": 0.66, "rev-vdW-DF2": 0.6, "RPBE": 0.64, "ωB97M-V": 0.82}, "agreement": "The slab's 4 methods with dispersion span 0.22 eV, or 31% of r²SCAN+rVV10's value.", "zero_point_term_to_add_eV": {"r²SCAN+rVV10": -0.1}}, {"quantity": "reverse barrier", "definition": "The energy of the saddle less that of the path's end.", "eV": {"r²SCAN+rVV10": 1.17, "CCSD(T) on a cluster": 1.34, "HSE06-D3(BJ)": 1.19, "rev-vdW-DF2": 1.08, "RPBE": 1.11, "ωB97M-V": 1.31}, "agreement": "The slab's 4 methods with dispersion span 0.23 eV, or 20% of r²SCAN+rVV10's value.", "zero_point_term_to_add_eV": {"r²SCAN+rVV10": -0.13}}, {"quantity": "reaction energy", "definition": "The energy of the path's end less that of the surface before the step. It's negative where the step releases energy. The product is the minimum in which this path ends, and may not be the lowest.", "eV": {"r²SCAN+rVV10": -0.47, "CCSD(T) on a cluster": -0.53, "HSE06-D3(BJ)": -0.53, "rev-vdW-DF2": -0.48, "RPBE": -0.46, "ωB97M-V": -0.49}, "agreement": "The slab's 4 methods with dispersion agree on the sign, and span 0.06 eV, or 13% of r²SCAN+rVV10's value. RPBE, without dispersion, has the same sign as r²SCAN+rVV10.", "zero_point_term_to_add_eV": {"r²SCAN+rVV10": 0.03}}], "rate_constants": {"about": "log₁₀ of rates in s⁻¹ over one saddle at one site, by harmonic transition-state theory. Each takes its method's energies, and r²SCAN+rVV10's quantum vibrations of the atoms that the zero-point terms cover, with those under 50 cm⁻¹ raised to that. The spread is that of the methods with dispersion. It isn't the whole error, since tunnelling, other paths, anharmonic motion and the other atoms' entropy are left out. None is given where a barrier is too low for the theory, or from a molecule that the method binds by under 3kT. They haven't been checked against measurements, and aren't rates of growth or etching.", "tables": [{"of": "From the surface before the step over the saddle.", "rates": [{"celsius": 1100, "log10_per_second": {"r²SCAN+rVV10": 10.3, "CCSD(T) on a cluster": 9.9, "HSE06-D3(BJ)": 10.5, "rev-vdW-DF2": 10.7, "RPBE": 10.5, "ωB97M-V": 9.9}, "spread_in_decades": 0.8}, {"celsius": 1350, "log10_per_second": {"r²SCAN+rVV10": 10.7, "CCSD(T) on a cluster": 10.4, "HSE06-D3(BJ)": 10.8, "rev-vdW-DF2": 11.0, "RPBE": 10.9, "ωB97M-V": 10.3}, "spread_in_decades": 0.7}, {"celsius": 1600, "log10_per_second": {"r²SCAN+rVV10": 11.0, "CCSD(T) on a cluster": 10.7, "HSE06-D3(BJ)": 11.1, "rev-vdW-DF2": 11.3, "RPBE": 11.1, "ωB97M-V": 10.6}, "spread_in_decades": 0.7}]}, {"of": "Backwards from the path's end over the saddle.", "rates": [{"celsius": 1100, "log10_per_second": {"r²SCAN+rVV10": 8.5, "CCSD(T) on a cluster": 7.9, "HSE06-D3(BJ)": 8.4, "rev-vdW-DF2": 8.8, "RPBE": 8.7, "ωB97M-V": 8.0}, "spread_in_decades": 0.9}, {"celsius": 1350, "log10_per_second": {"r²SCAN+rVV10": 9.1, "CCSD(T) on a cluster": 8.6, "HSE06-D3(BJ)": 9.1, "rev-vdW-DF2": 9.4, "RPBE": 9.3, "ωB97M-V": 8.7}, "spread_in_decades": 0.8}, {"celsius": 1600, "log10_per_second": {"r²SCAN+rVV10": 9.6, "CCSD(T) on a cluster": 9.1, "HSE06-D3(BJ)": 9.5, "rev-vdW-DF2": 9.8, "RPBE": 9.8, "ωB97M-V": 9.2}, "spread_in_decades": 0.7}]}]}, "states": {"about": "All of these are r²SCAN+rVV10's, unless a key names another method. An atom's number is its place in the cell, and a bonded neighbour is any atom within about 1.3 times the sum of the covalent radii, which at a saddle can be a mere contact. Energies count from the surface before the step, with any arriving gas far away. An imaginary wavenumber is from DFT's curvature along a direction that the optimiser's model gave, so its size is a lower limit. Stiff vibrations are the harmonic ones above 1300 cm⁻¹, of the atoms around the reacting bonds alone. Atoms' moments are Hirshfeld's. A slab's gap and edges are those of the whole thin slab at its k-points, surface states and underside included, so they aren't the material's own. Those points omit Γ, so they can overstate even the slab's gap, and serve only to compare states. The dipole is the whole cell's, and is positive where its positive end is on top.", "in_order": [{"state": "the surface before the step", "is": "a minimum", "energy_eV": 0.0, "lengths_Å": {"H122–C1": 3.22, "Si119–H122": 1.49}, "stiff_vibrations_per_cm": [2177, 2183, 2190], "bonded_neighbours_Å": {"C1": "Si16 1.84, Si13 1.84, Si23 1.84", "Si119": "H122 1.49, H121 1.49, H120 1.49, C6 1.86", "H122": "Si119 1.49"}, "bader_charges_e": {"C1": -2.31, "Si119": 2.8, "H122": -0.7}, "moments_muB": {"cell": 1.0, "C1": 0.59}, "gap_eV": {"r²SCAN+rVV10": 1.32, "HSE06-D3(BJ)": 1.97}, "band_edges_from_the_vacuum_eV": {"r²SCAN+rVV10": {"highest_filled": -4.62, "lowest_empty": -3.3}, "HSE06-D3(BJ)": {"highest_filled": -4.99, "lowest_empty": -3.02}}, "dipole_e_Å": 0.87}, {"state": "the path's start", "is": "a minimum", "energy_eV": 0.0, "lengths_Å": {"H122–C1": 2.99, "Si119–H122": 1.49}}, {"state": "the saddle", "is": "a saddle", "energy_eV": 0.7, "lengths_Å": {"H122–C1": 1.56, "Si119–H122": 1.74}, "angles_deg": {"Si119–H122–C1": 134}, "imaginary_wavenumber_per_cm": 1465, "stiff_vibrations_per_cm": [2162, 2172], "bonded_neighbours_Å": {"C1": "Si16 1.85, Si13 1.86, Si23 1.87", "Si119": "H120 1.49, H121 1.49, H122 1.74, C6 1.86", "H122": "Si119 1.74"}, "bader_charges_e": {"C1": -2.3, "Si119": 2.46, "H122": -0.3}, "moments_muB": {"cell": 1.0, "C1": 0.37, "Si119": 0.29}, "gap_eV": {"r²SCAN+rVV10": 1.43, "HSE06-D3(BJ)": 1.97}, "dipole_e_Å": 0.91}, {"state": "the path's end", "is": "a minimum", "energy_eV": -0.47, "lengths_Å": {"H122–C1": 1.1, "Si119–H122": 3.12}, "stiff_vibrations_per_cm": [2159, 2176, 2984], "bonded_neighbours_Å": {"C1": "H122 1.10, Si16 1.87, Si13 1.87, Si23 1.87", "Si119": "H120 1.49, H121 1.49, C6 1.86", "H122": "C1 1.10"}, "bader_charges_e": {"C1": -2.21, "Si119": 2.1, "H122": 0.01}, "moments_muB": {"cell": 1.0, "Si119": 0.7}, "gap_eV": {"r²SCAN+rVV10": 2.08, "HSE06-D3(BJ)": 2.56}, "dipole_e_Å": 0.89}]}, "structures": {"about": "Positions in Å of the reacting groups and the atoms that hold them, with the vacuum along +z. The slab is periodic in its plane, so two bonded atoms may be printed a cell apart. The minima and saddles are r²SCAN+rVV10's.", "the path's start": "C1 3.55 0.00 15.48; C6 3.55 3.07 15.70; Si13 1.76 0.00 15.05; Si16 4.44 1.55 15.05; Si23 4.44 -1.55 15.05; Si119 3.55 2.98 17.56; H120 4.74 3.62 18.17; H121 2.36 3.64 18.17; H122 3.54 1.57 18.03", "the saddle": "C1 3.55 0.04 15.59; C6 3.55 3.04 15.68; Si13 1.77 0.00 15.05; Si16 4.45 1.54 14.96; Si23 4.43 -1.53 15.09; Si119 3.52 2.44 17.44; H120 4.72 2.80 18.25; H121 2.31 2.83 18.23; H122 3.52 0.77 16.96", "the path's end": "C1 3.55 0.00 15.64; C6 3.55 3.07 15.70; Si13 1.77 0.00 15.04; Si16 4.44 1.53 15.05; Si23 4.44 -1.54 15.04; Si119 3.56 3.01 17.55; H120 4.73 3.68 18.18; H121 2.33 3.56 18.20; H122 3.55 0.00 16.74"}, "run_times": ["relaxations with the learned potential PET-MAD and D3(BJ) (122 atoms): 38 s on 8 vCPUs (AMD EPYC).", "search for the step's paths with the learned potential PET-MAD and D3(BJ) (122 atoms): 804 s on 16 vCPUs (AMD EPYC).", "r²SCAN+rVV10 relaxation in our DFT code, with the learned potential PET-MAD choosing the steps (122 atoms): 336 s on 16 vCPUs (Intel Xeon).", "r²SCAN+rVV10 single point in our DFT code, with a search for lower electronic states, 4 runs (122 atoms): 96 to 459 s each on 16 vCPUs (AMD EPYC, Intel Xeon).", "r²SCAN+rVV10 search for saddles and their ends in our DFT code, with the learned potential PET-MAD choosing the steps (122 atoms): 816 s on 16 vCPUs (AMD EPYC).", "rev-vdW-DF2 single point in our DFT code, with a search for lower electronic states (122 atoms): 148 s on 16 vCPUs (Intel Xeon).", "RPBE single point in our DFT code, with a search for lower electronic states (122 atoms): 83 s on 16 vCPUs (AMD EPYC).", "HSE06-D3(BJ) single point in our DFT code, with a search for lower electronic states (122 atoms): 27 s on one H100.", "ωB97M-V single point in our DFT code, with a search for lower electronic states (122 atoms): 36 s on one H100.", "rev-vdW-DF2 single points on 2 structures in our DFT code, with a search for lower electronic states (122 atoms): 187 s on 16 vCPUs (AMD EPYC).", "RPBE single points on 2 structures in our DFT code, with a search for lower electronic states (122 atoms): 112 s on 16 vCPUs (AMD EPYC).", "HSE06-D3(BJ) single points on 2 structures in our DFT code, with a search for lower electronic states (122 atoms): 31 s on one H100.", "ωB97M-V single points on 2 structures in our DFT code, with a search for lower electronic states (122 atoms): 92 s on one H100.", "r²SCAN+rVV10 force constants by finite differences in our DFT code, 3 runs (122 atoms): 767 to 2,081 s each on 16 vCPUs (AMD EPYC, Intel Xeon, Intel Xeon 6975P-C).", "single points of a molecule or a capped cluster in HSE06-D3(BJ), ωB97M-V, r²SCAN+rVV10, in a triple-zeta basis, in our DFT code, 3 runs (25 atoms): 38 to 44 s each on 8 vCPUs (AMD EPYC 9755).", "CCSD(T) of a molecule or a capped cluster in a triple-zeta basis, with MP2 in a quadruple-zeta one, in our DFT code, 3 runs (25 atoms): 1,609 to 4,416 s each on 16 vCPUs (AMD EPYC 9755, Intel Xeon)."]}